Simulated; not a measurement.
{"formula": "Sr3SnS4", "space_group": "Pmm2", "property": "piezoelectric response", "method": {"name": "r²SCAN+rVV10, from the Berry phases and stresses of strained cells, the Born charges and the vibrations at Γ, at 0 K, with the response to a field in r²SCAN", "program": "dft", "known_error": "In our tests of r²SCAN on three crystals like wurtzite, d₃₃ was 2 to 20% from the measured one, and a soft crystal's coefficients, or those whose electrons' and atoms' parts largely cancel, can be much further off."}, "notes": ["The coefficients are the independent ones of one domain, in Voigt's notation, with x along a and y in the plane of a and b. e is for a held strain, and d for a free crystal. Both change sign in the inverted crystal.", "The values leave out spin–orbit coupling."], "caution": "The crystal's structure or ground state is in some doubt; see the notes after the results.", "structure": {"cell": {"a": 4.207, "b": 11.939, "c": 4.259}, "sites": [["Sr", "1a", 0, 0, 0], ["Sr", "2h", 0.5, 0.2536, 0.4984], ["Sn", "1b", 0, 0.5, 0.0011], ["S", "1c", 0.5, 0, 0.4997], ["S", "1d", 0.5, 0.5, 0.4058], ["S", "2g", 0, 0.252, 0.0009]], "relaxed_in": "r²SCAN+rVV10", "starting_structure": "a calculated one from the Open Quantum Materials Database"}, "values": {"largest_longitudinal_e_C_per_m2": 0.78, "largest_longitudinal_d_pC_per_N": 7.8, "largest_shear_d_pC_per_N": 16.1, "size_of_hydrostatic_d_pC_per_N": 3.4, "largest_longitudinal_g_mV_m_per_N": 53.4, "largest_thickness_coupling_k2_percent": 2.3, "largest_shear_thickness_coupling_k2_percent": 3.8, "largest_clamped_film_e31f_C_per_m2": 0.47, "largest_harvesting_figure_GPa": 0.96, "e_C_per_m2": {"e15": 0.81, "e24": -0.22, "e31": 0.07, "e32": -0.11, "e33": 0.52}, "d_pC_per_N": {"d15": 16.1, "d24": -12.1, "d31": -2.4, "d32": -1.6, "d33": 7.4}, "elastic_constants_GPa": {"C11": 96.8, "C12": 18.6, "C13": 44.9, "C22": 122, "C23": 17.8, "C33": 88.4, "C44": 18.0, "C55": 50.3, "C66": 21.1}}, "ground_state": {"method": "r²SCAN+rVV10", "program": "dft", "energy_above_hull_meV_per_atom": 28, "magnetic_order": "none"}, "notes_on_the_results": {"notes": ["The longitudinal e is largest in size along (x, y, z) = (0.72, 0.00, 0.69), at +0.78 C/m². Of that, −0.26 comes from the electrons with the atoms held, and +1.04 from the atoms' shifts, to which the vibration at 89 cm⁻¹ (70% S and 29% Sn, by kinetic energy) gives +0.74.", "A plate's most nearly longitudinal thickness vibration has a coupling k² of up to 2.3%, with the plate's normal along (x, y, z) = (0.46, 0.00, 0.89). Along it, the static permittivity with the cell held is 20.0, and the stiffness against stretching is 108 GPa. A shear thickness vibration's k² is up to 3.8%, with the normal along a. Its motion is along (x, y, z) = (0.00, 0.00, 1.00), with an e of 0.81 C/m² in size and a stiffness at zero field of 50.3 GPa. The static permittivity along that normal is 37.5.", "In a film that its substrate holds in the plane, the transverse coefficient e₃₁,f, which is the charge on its faces for a stretch in the plane, is up to 0.47 C/m² in size, with the film's normal along (x, y, z) = (0.70, 0.00, 0.71). With that normal, e₃₁,f is −0.47 C/m² for a stretch along (x, y, z) = (0.71, 0.00, −0.70), against −0.20 for one across that. Of the −0.47, +0.16 comes from the electrons with the atoms held, and −0.63 from the atoms' shifts, to which the vibration at 89 cm⁻¹ (70% S and 29% Sn, by kinetic energy) gives −0.83. The harvesting figure e₃₁,f²/ε is up to 0.96 GPa, with the normal along (x, y, z) = (0.66, 0.00, 0.75), where the film's relative permittivity is 25.7.", "In size, the largest longitudinal d is 7.8 pC/N, along (x, y, z) = (0.52, 0.00, 0.85). The largest voltage coefficient g of a plate with electrodes on its faces, which is d over the free crystal's permittivity, both along its normal, is 53.4 mV m/N, along c. The largest shear coefficient of any cut is 16.1 pC/N in size, with the field along a, and the shear in a plane that contains the field. The hydrostatic coefficient, which is the polarisation that an equal pressure on all sides gives, is 3.4 pC/N in size. For a field along the polar axis, in whichever sense gives the larger result, the least of the three principal strain coefficients is −2.4 pC/N.", "The remaining notes are on the crystal's structure and ground state.", "At its size, the gap in r²SCAN+rVV10 is typically 20 to 40% too narrow, by our tests, and can be under half the real one."]}, "run_times": {"this_property": ["r²SCAN+rVV10 finite-difference Γ-point phonons with their ground state (8 atoms, 120 k-points): 53 s on 16 vCPUs (Intel Xeon).", "r²SCAN DFPT permittivity and Born charges with their ground state (8 atoms, 120 k-points, 200-point k-mesh for the density and further k-points of its own for the field's response): 62 s on 16 vCPUs (Intel Xeon).", "r²SCAN+rVV10 single point with Berry-phase polarisation, 7 runs (8 atoms, 484 k-points): 10 to 22 s each on 16 vCPUs, summing to 1.7 min.", "Together these used 57 vCPU-minutes."]}}